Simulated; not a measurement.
{"material": "NbRh on O-terminated diamond(001)", "family": "contacts to diamond", "design": {"semiconductor": "diamond", "face": "(001)", "contact": "NbRh", "termination": "O"}, "name": "NbRh on O-terminated diamond(001)", "semiconductor": "diamond", "semiconductor_face": "(001)", "contact": "NbRh", "contact_structure": "relaxed from COD 2310202", "contact_space_group": "P4/mmm", "spin": "none, so any magnetic order is left out", "terminating_element": "O", "segregated_element": null, "method": "Periodic cells of alternating semiconductor and contact, each with two interfaces and its own orientation of the contact, which takes the strain. The learned potential PET-MAD chose each cell's endings and arrangement. Our DFT code then relaxed all but the semiconductor's middle in r²SCAN (PAW, 480 eV). A barrier joins r²SCAN's Fermi level to the bulk's HSE06 band edges through the electrostatic potential in that middle, with spin–orbit coupling in the valence edge. It and the interface energy are means of the cell's two interfaces. The interface energy is against the bulk semiconductor and the strained contact, whose strain energy is the learned potential's, at the chemical potentials given, which are in the middle of any range that is left free, and against the pure element for any added atoms. That with no reservoir has each cell at the potentials that favour it least, of those that the two crystals allow. A relaxation has settled once its forces are under 0.12 eV/Å and the next step promises under 0.03 eV, or once they are under 0.35 eV/Å and two steps have gained under 0.03 eV.", "check_against_measurements": {"summary": "This method failed its comparison with measurements on such contacts. Against published hole barriers of 38 contacts on bare or terminated diamond, it was 0.62 eV off (root mean square), and 0.31 eV too high on average. The difference between two contacts or terminations was 0.66 eV off, which ties with the 0.67 eV of predicting none. Compounds and interface energies are unchecked. That comparison came before terminated faces were made to keep their order, and a rerun of most of those cases was no better. The calculated gap is 5.30 eV, against a measured 5.47 (as quoted by Baumann and Nemanich, Journal of Applied Physics 83, 2072, 1998). So these values are this method's, and aren't known to be a real contact's.", "properties": {}}, "notes": ["the interface energy includes the added atoms' binding, against their own gas or crystal, so it can be negative", "every interface is clean and at 0 K; the search lets the outer 3 to 4 Å of each crystal mix, which for a reactive metal can take up most or all of the contact, as that may be only 11 Å thick", "the search is short and can miss the lowest arrangement, and the barriers have no image lowering or band bending", "the k-mesh is shifted to leave out the zone's centre, so states at a band's very edge aren't sampled; a negative barrier means that the Fermi level lies in the band, and its size is rough", "VASP supplied the band edges' small steps from the k-mesh to the true extrema, and the spin–orbit shift", "each face has one terminating atom for each of its outer atoms, and the search favoured arrangements that keep that layer on it under the contact"], "electron_barrier_eV": 3.18, "hole_barrier_eV": 2.12, "hse06_band_gap_eV": 5.3, "interface_energy_J_per_m2": -2.35, "interface_energy_with_no_reservoir_J_per_m2": -2.18, "values_are": "means over the cells", "cells_without_a_result": 0, "barrier_standard_error_eV": 0.37, "barrier_standard_error_is": "from the 0.52 eV by which such a contact's cells usually scatter", "chemical_potentials_against_the_elements_eV": {"C": 0.0, "Nb": -0.45, "Rh": -0.45}, "cells": [{"contact_face": "(001)", "contact_strains_percent": [-1.2, -1.2], "area_angstrom2": 31.7, "formula": "C105Nb15O10Rh12", "electron_barrier_eV": 3.24, "hole_barrier_eV": 2.06, "interface_energy_J_per_m2": -2.56, "rough_electron_barriers_at_the_semiconductors_upper_and_lower_faces_from_the_field_in_its_middle_eV": [3.16, 3.32], "k_mesh": [6, 6, 1], "largest_force_eV_per_angstrom": 0.227, "relaxation_settled": true, "thickest_mixed_layer_angstrom": 0.0, "contact_atoms": 27, "contact_atoms_over_3.6_angstrom_from_the_semiconductors": 20, "structure_from_the_learned_potential": {"lattice_angstrom": [[2.518, 5.035, 0.0], [-5.035, 2.518, 0.0], [0.288, -2.575, 34.804]], "species": ["Rh", "Rh", "Rh", "Rh", "Nb", "Nb", "Nb", "O", "O", "O", "O", "O", "C", "C", "C", "C", "C", "C", "C", "C", "C", "C", "C", "C", "C", "C", "C", "C", "C", "C", "C", "C", "C", "C", "C", "C", "C", "C", "C", "C", "C", "C", "C", "C", "C", "C", "C", "C", "C", "C", "C", "C", "C", "C", "C", "C", "C", "C", "C", "C", "C", "C", "C", "C", "C", "C", "C", "C", "C", "C", "C", "C", "C", "C", "C", "C", "C", "C", "C", "C", "C", "C", "C", "C", "C", "C", "C", "C", "C", "C", "C", "C", "C", "C", "C", "C", "C", "C", "C", "C", "C", "C", "C", "C", "C", "C", "C", "C", "C", "C", "C", "C", "C", "C", "C", "C", "C", "O", "O", "O", "O", "O", "Nb", "Nb", "Nb", "Nb", "Rh", "Rh", "Rh", "Rh", "Nb", "Nb", "Nb", "Nb", "Rh", "Rh", "Rh", "Rh", "Nb", "Nb", "Nb", "Nb"], "cartesian_positions_angstrom": [[-2.81, 2.01, -14.24], [1.085, 3.134, -14.227], [-1.572, 4.482, -14.197], [-0.166, 0.648, -14.19], [0.351, 5.158, -12.715], [-0.813, 2.593, -12.441], [-3.33, 3.283, -11.942], [-0.088, 4.063, -11.11], [-2.48, 1.424, -11.038], [0.187, 1.904, -10.8], [-2.499, 5.131, -10.545], [-2.459, 7.373, -10.54], [-2.536, 3.884, -9.823], [0.027, 1.12, -9.759], [-0.017, 4.283, -9.766], [-2.514, 6.264, -9.713], [0.003, 5.936, -9.701], [-1.275, 3.83, -8.95], [-1.25, 1.22, -8.903], [1.244, 3.821, -8.895], [-3.76, 3.763, -8.893], [-1.255, 6.262, -8.853], [-1.253, 2.534, -8.063], [1.222, 2.528, -8.023], [-3.744, 2.516, -8.004], [1.291, 5.036, -7.963], [-1.294, 5.033, -7.962], [-2.505, 2.519, -7.126], [-0.011, 2.525, -7.134], [-2.54, 5.04, -7.099], [-5.017, 2.516, -7.096], [-0.001, 5.036, -7.097], [-2.526, 3.777, -6.225], [0.002, 3.778, -6.226], [-2.515, 1.264, -6.22], [-2.519, 6.298, -6.216], [-0.0, 1.265, -6.233], [-1.256, 3.773, -5.341], [1.26, 3.781, -5.331], [-3.785, 3.783, -5.338], [-1.263, 6.296, -5.33], [-1.254, 1.258, -5.336], [-1.259, 2.518, -4.448], [-3.779, 2.523, -4.448], [-1.258, 5.032, -4.451], [-3.776, 5.04, -4.447], [1.258, 5.037, -4.443], [0.0, 5.036, -3.561], [-2.518, 2.518, -3.561], [-2.518, 5.036, -3.561], [0.0, 0.0, -3.561], [0.0, 2.518, -3.561], [0.0, 6.294, -2.67], [-2.518, 3.777, -2.67], [-2.518, 6.294, -2.67], [0.0, 1.259, -2.67], [0.0, 3.777, -2.67], [1.259, 3.777, -1.78], [-1.259, 1.259, -1.78], [-1.259, 3.777, -1.78], [-1.259, 6.294, -1.78], [-3.777, 3.777, -1.78], [1.259, 5.036, -0.89], [-1.259, 2.518, -0.89], [-1.259, 5.036, -0.89], [-3.777, 2.518, -0.89], [1.259, 2.518, -0.89], [-2.518, 5.036, 0.0], [0.0, 0.0, 0.0], [0.0, 2.518, 0.0], [0.0, 5.036, 0.0], [-2.518, 2.518, 0.0], [-2.518, 6.294, 0.89], [0.0, 1.259, 0.89], [0.0, 3.777, 0.89], [-2.518, 1.259, 0.89], [-2.518, 3.777, 0.89], [-1.259, 3.777, 1.78], [-1.259, 6.294, 1.78], [-3.777, 3.777, 1.78], [1.259, 3.777, 1.78], [-1.259, 1.259, 1.78], [-1.259, 5.036, 2.67], [-3.777, 2.518, 2.67], [1.259, 2.518, 2.67], [1.259, 5.036, 2.67], [-1.259, 2.518, 2.67], [0.0, 2.518, 3.561], [0.0, 5.036, 3.561], [-2.518, 2.518, 3.561], [-2.518, 5.036, 3.561], [0.0, 0.0, 3.561], [-2.525, 6.298, 4.444], [-2.523, 3.771, 4.444], [0.002, 3.778, 4.453], [-0.006, 1.268, 4.452], [0.008, 6.287, 4.453], [-1.261, 6.278, 5.31], [-3.78, 3.789, 5.318], [-1.264, 3.752, 5.342], [1.258, 3.797, 5.351], [-1.257, 1.254, 5.379], [-3.767, 2.513, 6.156], [1.281, 2.568, 6.208], [-1.271, 4.983, 6.205], [1.279, 5.049, 6.293], [-1.267, 2.5, 6.283], [-2.59, 2.506, 7.122], [-2.512, 5.034, 7.123], [-4.944, 2.522, 7.133], [-0.052, 5.024, 7.161], [0.055, 2.525, 7.158], [-0.42, 6.283, 7.952], [0.446, 1.268, 7.944], [0.001, 3.774, 7.962], [-2.935, 3.777, 7.939], [-2.081, 6.284, 7.967], [-2.456, 1.272, 9.238], [0.034, 1.294, 9.248], [0.053, 3.788, 9.282], [-2.602, 3.815, 9.267], [-2.468, 6.307, 9.32], [1.397, 5.159, 10.538], [1.176, 2.442, 10.618], [-1.019, 6.381, 10.968], [-1.436, 3.671, 10.925], [-1.153, 1.857, 12.666], [-3.73, 3.172, 12.704], [-2.508, 5.658, 12.883], [0.113, 4.41, 12.836], [-1.825, 3.75, 14.688], [0.688, 2.499, 14.75], [-0.561, 6.304, 14.696], [1.947, 5.052, 14.752], [-2.461, 5.662, 16.668], [0.071, 4.396, 16.676], [-3.718, 3.146, 16.677], [-1.184, 1.883, 16.682], [-1.826, 3.764, 18.59], [0.702, 2.503, 18.648], [-0.58, 6.289, 18.516], [1.952, 5.041, 18.7]]}, "structure_relaxed_in_r2scan": {"lattice_angstrom": [[2.518, 5.035, 0.0], [-5.035, 2.518, 0.0], [0.286, -2.547, 34.734]], "species": ["Rh", "Rh", "Rh", "Rh", "Nb", "Nb", "Nb", "O", "O", "O", "O", "O", "C", "C", "C", "C", "C", "C", "C", "C", "C", "C", "C", "C", "C", "C", "C", "C", "C", "C", "C", "C", "C", "C", "C", "C", "C", "C", "C", "C", "C", "C", "C", "C", "C", "C", "C", "C", "C", "C", "C", "C", "C", "C", "C", "C", "C", "C", "C", "C", "C", "C", "C", "C", "C", "C", "C", "C", "C", "C", "C", "C", "C", "C", "C", "C", "C", "C", "C", "C", "C", "C", "C", "C", "C", "C", "C", "C", "C", "C", "C", "C", "C", "C", "C", "C", "C", "C", "C", "C", "C", "C", "C", "C", "C", "C", "C", "C", "C", "C", "C", "C", "C", "C", "C", "C", "C", "O", "O", "O", "O", "O", "Nb", "Nb", "Nb", "Nb", "Rh", "Rh", "Rh", "Rh", "Nb", "Nb", "Nb", "Nb", "Rh", "Rh", "Rh", "Rh", "Nb", "Nb", "Nb", "Nb"], "cartesian_positions_angstrom": [[-2.765, 2.057, -14.17], [1.141, 3.124, -14.105], [-1.56, 4.528, -14.098], [-0.107, 0.658, -14.134], [0.378, 5.172, -12.697], [-0.766, 2.575, -12.432], [-3.242, 3.64, -12.094], [-0.073, 4.059, -11.099], [-2.494, 1.402, -11.043], [0.175, 1.899, -10.791], [-2.503, 5.154, -10.541], [-2.492, 7.381, -10.527], [-2.539, 3.885, -9.841], [0.019, 1.081, -9.772], [-0.022, 4.287, -9.759], [-2.517, 6.278, -9.708], [0.005, 5.935, -9.726], [-1.283, 3.835, -8.957], [-1.25, 1.212, -8.913], [1.236, 3.817, -8.899], [-3.763, 3.754, -8.911], [-1.248, 6.26, -8.865], [-1.247, 2.525, -8.077], [1.222, 2.52, -8.035], [-3.741, 2.509, -8.014], [1.287, 5.034, -7.966], [-1.289, 5.033, -7.966], [-2.501, 2.521, -7.142], [-0.007, 2.522, -7.145], [-2.54, 5.041, -7.114], [-5.016, 2.518, -7.106], [0.002, 5.035, -7.101], [-2.517, 3.777, -6.236], [0.001, 3.775, -6.232], [-2.506, 1.266, -6.231], [-2.514, 6.296, -6.222], [0.005, 1.266, -6.237], [-1.256, 3.777, -5.344], [1.262, 3.771, -5.337], [-3.774, 3.776, -5.346], [-1.252, 6.295, -5.338], [-1.252, 1.258, -5.341], [-1.26, 2.518, -4.453], [-3.778, 2.52, -4.451], [-1.257, 5.034, -4.451], [-3.775, 5.031, -4.449], [1.258, 5.033, -4.45], [0.0, 5.036, -3.561], [-2.518, 2.518, -3.561], [-2.518, 5.036, -3.561], [0.0, 0.0, -3.561], [0.0, 2.518, -3.561], [0.0, 6.294, -2.67], [-2.518, 3.777, -2.67], [-2.518, 6.294, -2.67], [0.0, 1.259, -2.67], [0.0, 3.777, -2.67], [1.259, 3.777, -1.78], [-1.259, 1.259, -1.78], [-1.259, 3.777, -1.78], [-1.259, 6.294, -1.78], [-3.777, 3.777, -1.78], [1.259, 5.036, -0.89], [-1.259, 2.518, -0.89], [-1.259, 5.036, -0.89], [-3.777, 2.518, -0.89], [1.259, 2.518, -0.89], [-2.518, 5.036, 0.0], [0.0, 0.0, 0.0], [0.0, 2.518, 0.0], [0.0, 5.036, 0.0], [-2.518, 2.518, 0.0], [-2.518, 6.294, 0.89], [0.0, 1.259, 0.89], [0.0, 3.777, 0.89], [-2.518, 1.259, 0.89], [-2.518, 3.777, 0.89], [-1.259, 3.777, 1.78], [-1.259, 6.294, 1.78], [-3.777, 3.777, 1.78], [1.259, 3.777, 1.78], [-1.259, 1.259, 1.78], [-1.259, 5.036, 2.67], [-3.777, 2.518, 2.67], [1.259, 2.518, 2.67], [1.259, 5.036, 2.67], [-1.259, 2.518, 2.67], [0.0, 2.518, 3.561], [0.0, 5.036, 3.561], [-2.518, 2.518, 3.561], [-2.518, 5.036, 3.561], [0.0, 0.0, 3.561], [-2.522, 6.298, 4.442], [-2.515, 3.772, 4.444], [0.0, 3.777, 4.454], [-0.004, 1.267, 4.457], [0.005, 6.287, 4.455], [-1.266, 6.28, 5.316], [-3.772, 3.792, 5.32], [-1.262, 3.75, 5.347], [1.263, 3.804, 5.346], [-1.258, 1.256, 5.378], [-3.776, 2.517, 6.164], [1.274, 2.574, 6.208], [-1.276, 4.984, 6.204], [1.27, 5.051, 6.29], [-1.271, 2.498, 6.288], [-2.593, 2.505, 7.131], [-2.517, 5.037, 7.129], [-4.958, 2.523, 7.141], [-0.049, 5.025, 7.14], [0.053, 2.525, 7.151], [-0.411, 6.274, 7.949], [0.433, 1.268, 7.956], [-0.024, 3.777, 7.955], [-2.93, 3.781, 7.952], [-2.088, 6.29, 7.966], [-2.419, 1.222, 9.212], [0.054, 1.318, 9.267], [-0.127, 3.77, 9.224], [-2.625, 3.806, 9.281], [-2.47, 6.317, 9.315], [1.58, 5.216, 10.715], [1.185, 2.399, 10.731], [-0.947, 6.436, 10.924], [-1.387, 3.68, 10.902], [-1.138, 1.91, 12.713], [-3.68, 3.224, 12.684], [-2.448, 5.741, 12.849], [0.142, 4.439, 12.813], [-1.807, 3.83, 14.731], [0.715, 2.552, 14.752], [-0.498, 6.341, 14.737], [2.015, 5.084, 14.785], [-2.424, 5.707, 16.67], [0.12, 4.45, 16.672], [-3.672, 3.207, 16.672], [-1.142, 1.941, 16.679], [-1.794, 3.826, 18.578], [0.742, 2.559, 18.602], [-0.53, 6.351, 18.485], [2.011, 5.092, 18.708]]}}, {"contact_face": "(110)", "contact_strains_percent": [3.4, -1.2], "area_angstrom2": 31.7, "formula": "C90Nb14O10Rh14", "electron_barrier_eV": 3.11, "hole_barrier_eV": 2.18, "interface_energy_J_per_m2": -2.15, "k_mesh": [6, 6, 1], "largest_force_eV_per_angstrom": 0.345, "relaxation_settled": true, "thickest_mixed_layer_angstrom": 0.0, "contact_atoms": 28, "contact_atoms_over_3.6_angstrom_from_the_semiconductors": 22, "structure_from_the_learned_potential": {"lattice_angstrom": [[2.518, 5.035, 0.0], [-5.035, 2.518, 0.0], [-1.102, 0.298, 33.189]], "species": ["Rh", "Rh", "Nb", "Nb", "Rh", "Rh", "Nb", "Nb", "O", "O", "O", "O", "O", "C", "C", "C", "C", "C", "C", "C", "C", "C", "C", "C", "C", "C", "C", "C", "C", "C", "C", "C", "C", "C", "C", "C", "C", "C", "C", "C", "C", "C", "C", "C", "C", "C", "C", "C", "C", "C", "C", "C", "C", "C", "C", "C", "C", "C", "C", "C", "C", "C", "C", "C", "C", "C", "C", "C", "C", "C", "C", "C", "C", "C", "C", "C", "C", "C", "C", "C", "C", "C", "C", "C", "C", "C", "C", "C", "C", "C", "C", "C", "C", "C", "C", "C", "C", "C", "C", "C", "C", "C", "C", "O", "O", "O", "O", "O", "Nb", "Nb", "Rh", "Rh", "Rh", "Nb", "Nb", "Rh", "Nb", "Nb", "Rh", "Rh", "Nb", "Nb", "Rh", "Rh", "Nb", "Nb", "Rh", "Rh"], "cartesian_positions_angstrom": [[0.101, 2.393, -13.03], [-1.431, 6.001, -12.856], [1.102, 5.013, -12.906], [-2.57, 3.385, -12.971], [-4.424, 3.118, -11.195], [-0.998, 3.837, -11.081], [-3.179, 5.841, -10.751], [-2.35, 1.213, -10.428], [-1.277, 5.097, -9.322], [1.271, 4.851, -9.31], [-1.235, 2.447, -9.267], [-3.796, 4.9, -9.166], [-3.742, 2.368, -9.161], [-1.278, 4.613, -8.003], [1.268, 4.546, -7.969], [-1.262, 2.942, -7.994], [1.262, 2.886, -7.904], [-3.757, 2.516, -7.933], [-2.518, 7.505, -7.165], [-0.001, 4.942, -7.162], [-2.496, 2.58, -7.141], [-0.018, 2.592, -7.11], [-2.512, 5.026, -7.102], [0.017, 6.272, -6.298], [-0.023, 1.257, -6.282], [-2.464, 6.282, -6.206], [-2.564, 3.789, -6.196], [-0.006, 3.778, -6.162], [-1.263, 1.254, -5.37], [-1.234, 6.298, -5.349], [-3.799, 3.78, -5.342], [1.269, 3.776, -5.311], [-1.274, 3.788, -5.316], [1.27, 5.036, -4.453], [-3.779, 2.52, -4.453], [-1.27, 2.52, -4.456], [-1.254, 5.043, -4.444], [1.259, 2.515, -4.44], [0.0, 5.036, -3.561], [-2.518, 2.518, -3.561], [-2.518, 5.036, -3.561], [0.0, 0.0, -3.561], [0.0, 2.518, -3.561], [0.0, 6.294, -2.67], [-2.518, 3.777, -2.67], [-2.518, 6.294, -2.67], [0.0, 1.259, -2.67], [0.0, 3.777, -2.67], [1.259, 3.777, -1.78], [-1.259, 1.259, -1.78], [-1.259, 3.777, -1.78], [-1.259, 6.294, -1.78], [-3.777, 3.777, -1.78], [1.259, 5.036, -0.89], [-1.259, 2.518, -0.89], [-1.259, 5.036, -0.89], [-3.777, 2.518, -0.89], [1.259, 2.518, -0.89], [-2.518, 5.036, 0.0], [0.0, 0.0, 0.0], [0.0, 2.518, 0.0], [0.0, 5.036, 0.0], [-2.518, 2.518, 0.0], [-2.518, 6.294, 0.89], [0.0, 1.259, 0.89], [0.0, 3.777, 0.89], [-2.518, 1.259, 0.89], [-2.518, 3.777, 0.89], [-1.259, 3.777, 1.78], [-1.259, 6.294, 1.78], [-3.777, 3.777, 1.78], [1.259, 3.777, 1.78], [-1.259, 1.259, 1.78], [-1.259, 5.036, 2.67], [-3.777, 2.518, 2.67], [1.259, 2.518, 2.67], [1.259, 5.036, 2.67], [-1.259, 2.518, 2.67], [0.0, 2.518, 3.561], [0.0, 5.036, 3.561], [-2.518, 2.518, 3.561], [-2.518, 5.036, 3.561], [0.0, 0.0, 3.561], [-2.5, 1.254, 4.428], [-2.517, 6.294, 4.427], [0.027, 1.261, 4.45], [-0.02, 3.778, 4.457], [-2.509, 3.777, 4.483], [-1.254, 6.296, 5.276], [-1.197, 1.245, 5.307], [1.212, 3.795, 5.315], [-1.271, 3.79, 5.394], [-3.754, 3.76, 5.385], [1.265, 5.044, 6.228], [-3.774, 2.445, 6.23], [-1.254, 2.459, 6.243], [-1.255, 5.117, 6.253], [1.272, 2.561, 6.256], [-2.529, 7.148, 7.048], [0.005, 2.518, 7.043], [-2.51, 2.112, 7.057], [0.026, 5.468, 7.067], [-2.517, 5.476, 7.087], [-0.029, 2.652, 8.265], [-2.547, 2.549, 8.336], [2.478, 4.998, 8.395], [-0.014, 5.12, 8.401], [-2.507, 5.186, 8.454], [-1.135, 6.482, 9.588], [1.13, 3.776, 9.637], [-1.814, 4.017, 10.448], [-0.597, 1.184, 10.448], [-2.514, 6.377, 12.056], [-3.704, 3.791, 12.1], [0.018, 5.206, 12.106], [-1.107, 2.642, 12.47], [-3.03, 1.909, 14.223], [0.729, 3.352, 14.209], [-1.898, 4.553, 14.206], [-0.442, 0.691, 14.209], [0.077, 5.176, 16.224], [-3.664, 3.837, 16.216], [-1.107, 2.635, 16.201], [-2.464, 6.387, 16.241], [0.689, 3.351, 18.221], [-3.002, 1.911, 18.179], [-0.462, 0.732, 18.24], [-1.882, 4.513, 18.231]]}, "structure_relaxed_in_r2scan": {"lattice_angstrom": [[2.518, 5.035, 0.0], [-5.035, 2.518, 0.0], [-1.078, 0.424, 33.348]], "species": ["Rh", "Rh", "Nb", "Nb", "Rh", "Rh", "Nb", "Nb", "O", "O", "O", "O", "O", "C", "C", "C", "C", "C", "C", "C", "C", "C", "C", "C", "C", "C", "C", "C", "C", "C", "C", "C", "C", "C", "C", "C", "C", "C", "C", "C", "C", "C", "C", "C", "C", "C", "C", "C", "C", "C", "C", "C", "C", "C", "C", "C", "C", "C", "C", "C", "C", "C", "C", "C", "C", "C", "C", "C", "C", "C", "C", "C", "C", "C", "C", "C", "C", "C", "C", "C", "C", "C", "C", "C", "C", "C", "C", "C", "C", "C", "C", "C", "C", "C", "C", "C", "C", "C", "C", "C", "C", "C", "C", "O", "O", "O", "O", "O", "Nb", "Nb", "Rh", "Rh", "Rh", "Nb", "Nb", "Rh", "Nb", "Nb", "Rh", "Rh", "Nb", "Nb", "Rh", "Rh", "Nb", "Nb", "Rh", "Rh"], "cartesian_positions_angstrom": [[0.154, 2.387, -13.08], [-1.574, 5.944, -13.077], [1.01, 5.054, -12.858], [-2.626, 3.252, -12.953], [-4.491, 2.993, -11.253], [-0.917, 3.902, -11.198], [-3.081, 5.569, -10.776], [-2.327, 1.214, -10.371], [-1.286, 5.108, -9.303], [1.297, 4.824, -9.337], [-1.233, 2.442, -9.239], [-3.827, 4.894, -9.143], [-3.725, 2.479, -9.198], [-1.272, 4.643, -7.987], [1.27, 4.556, -7.986], [-1.27, 2.946, -7.982], [1.258, 2.894, -7.906], [-3.765, 2.519, -7.958], [-2.516, 7.507, -7.163], [0.005, 4.961, -7.158], [-2.512, 2.578, -7.141], [-0.021, 2.605, -7.11], [-2.511, 5.034, -7.104], [0.021, 6.29, -6.292], [-0.02, 1.281, -6.286], [-2.463, 6.284, -6.206], [-2.56, 3.795, -6.196], [-0.003, 3.787, -6.164], [-1.257, 1.259, -5.377], [-1.234, 6.286, -5.347], [-3.799, 3.779, -5.342], [1.273, 3.782, -5.318], [-1.268, 3.784, -5.314], [1.266, 5.044, -4.454], [-3.775, 2.514, -4.457], [-1.266, 2.517, -4.453], [-1.256, 5.037, -4.439], [1.256, 2.522, -4.445], [0.0, 5.036, -3.561], [-2.518, 2.518, -3.561], [-2.518, 5.036, -3.561], [0.0, 0.0, -3.561], [0.0, 2.518, -3.561], [0.0, 6.294, -2.67], [-2.518, 3.777, -2.67], [-2.518, 6.294, -2.67], [0.0, 1.259, -2.67], [0.0, 3.777, -2.67], [1.259, 3.777, -1.78], [-1.259, 1.259, -1.78], [-1.259, 3.777, -1.78], [-1.259, 6.294, -1.78], [-3.777, 3.777, -1.78], [1.259, 5.036, -0.89], [-1.259, 2.518, -0.89], [-1.259, 5.036, -0.89], [-3.777, 2.518, -0.89], [1.259, 2.518, -0.89], [-2.518, 5.036, 0.0], [0.0, 0.0, 0.0], [0.0, 2.518, 0.0], [0.0, 5.036, 0.0], [-2.518, 2.518, 0.0], [-2.518, 6.294, 0.89], [0.0, 1.259, 0.89], [0.0, 3.777, 0.89], [-2.518, 1.259, 0.89], [-2.518, 3.777, 0.89], [-1.259, 3.777, 1.78], [-1.259, 6.294, 1.78], [-3.777, 3.777, 1.78], [1.259, 3.777, 1.78], [-1.259, 1.259, 1.78], [-1.259, 5.036, 2.67], [-3.777, 2.518, 2.67], [1.259, 2.518, 2.67], [1.259, 5.036, 2.67], [-1.259, 2.518, 2.67], [0.0, 2.518, 3.561], [0.0, 5.036, 3.561], [-2.518, 2.518, 3.561], [-2.518, 5.036, 3.561], [0.0, 0.0, 3.561], [-2.505, 1.254, 4.428], [-2.532, 6.297, 4.431], [0.024, 1.258, 4.454], [-0.022, 3.78, 4.46], [-2.521, 3.777, 4.482], [-1.264, 6.294, 5.275], [-1.208, 1.25, 5.311], [1.213, 3.788, 5.322], [-1.279, 3.785, 5.395], [-3.758, 3.766, 5.4], [1.259, 5.042, 6.23], [-3.776, 2.443, 6.241], [-1.253, 2.462, 6.25], [-1.267, 5.112, 6.247], [1.267, 2.561, 6.268], [-2.535, 7.156, 7.075], [0.002, 2.525, 7.058], [-2.508, 2.092, 7.06], [0.01, 5.451, 7.05], [-2.521, 5.481, 7.097], [-0.029, 2.652, 8.28], [-2.545, 2.497, 8.349], [2.47, 4.981, 8.421], [-0.018, 5.092, 8.37], [-2.526, 5.163, 8.445], [-1.089, 6.365, 9.619], [1.064, 3.78, 9.723], [-1.735, 3.761, 10.226], [-0.496, 1.156, 10.417], [-2.558, 6.577, 12.106], [-3.463, 3.912, 11.942], [-0.149, 5.179, 12.013], [-1.043, 2.606, 12.417], [-3.099, 1.96, 14.109], [0.761, 3.444, 14.13], [-1.921, 4.58, 14.212], [-0.463, 0.793, 14.267], [0.017, 5.327, 16.2], [-3.668, 3.831, 16.235], [-1.107, 2.728, 16.201], [-2.528, 6.412, 16.295], [0.594, 3.472, 18.308], [-3.008, 1.966, 18.255], [-0.473, 0.844, 18.268], [-1.929, 4.575, 18.276]]}}], "notes_on_the_results": {"notes": ["the search could add or remove atoms at the chemical potentials given, as if from a reservoir, and the interface energy includes what that gained; had the two crystals been their only source, with pure elements left over, the same cells would give −2.18 J/m², or less if those elements reacted in turn"]}, "run_times": ["structure search with the learned potential PET-MAD, 2 runs (128 to 142 atoms): 1,140 to 1,164 s each on 16 vCPUs (AMD EPYC).", "r²SCAN relaxation in our DFT code, 2 runs (128 to 142 atoms): 295 to 367 s each on 16 vCPUs (Intel Xeon).", "r²SCAN single point in our DFT code, 2 runs (128 to 142 atoms): 345 to 599 s each on 16 vCPUs (AMD EPYC, Intel Xeon)."]}